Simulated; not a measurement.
{"formula": "Pt12InSn3", "space_group": "P4/mmm", "property": "Bader charges", "method": {"name": "r²SCAN, with Bader's analysis of the density", "program": "our DFT code", "known_error": "In our tests on over 100 crystals, our DFT code's and VASP's mean charges of an element differed by 0.01 e in the median, and by about 0.3 e at most, in perchlorates, where our DFT code's match a calculation with all the electrons."}, "notes": ["A Bader charge is not an oxidation state: in a salt it's usually smaller, and in an alloy it also counts how the atoms share the space.", "Our own script averages the atoms' charges, and gives any maximum of the density on a bond between two like atoms of a non-metal or metalloid to those atoms.", "Electrons between the atoms, as in an electride, count as an atom's unless the density has a maximum there.", "The values leave out spin–orbit coupling."], "values": {"mean_charges_e": {"Pt": -0.41, "In": 1.13, "Sn": 1.25}, "mean_basin_volumes_Å3": {"Pt": 17.2, "In": 12.9, "Sn": 13.5}}, "structure": {"cell": {"a": 4.023, "c": 16.08}, "sites": [["Pt", "1a", 0, 0, 0], ["Pt", "1b", 0, 0, 0.5], ["Pt", "2g", 0, 0, 0.2511], ["Pt", "4i", 0, 0.5, 0.1252], ["Pt", "4i", 0, 0.5, 0.375], ["In", "1c", 0.5, 0.5, 0], ["Sn", "1d", 0.5, 0.5, 0.5], ["Sn", "2h", 0.5, 0.5, 0.2474]], "relaxed_in": "r²SCAN", "starting_structure": "a calculated one from the Alexandria database"}, "ground_state": {"method": "r²SCAN", "program": "our DFT code", "energy_above_hull_meV_per_atom": 0, "magnetic_order": "none"}, "run_times": {"this_property": ["Our DFT code, r²SCAN single point with Bader charges (16 atoms, 864 k-points): 40 s on 16 vCPUs (Intel Xeon)."]}}